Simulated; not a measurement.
{"material": "amorphous La₀.₈Hf₀.₂O₀.₉₇N₀.₄₂ on 4H-SiC", "family": "amorphous insulators on GaN and silicon carbide", "design": {"channel": "4H-SiC", "host": "La", "guest": "Hf", "share": 0.2, "nitrogen": 0.3}, "what": "one cell of amorphous La₀.₈Hf₀.₂O₀.₉₇N₀.₄₂", "formula": "Hf8La32N16O40", "method": "Quenched from the melt with the learned potential PET-MAD, which also gave the vibrations, and relaxed with its cell in r²SCAN (our DFT code). The gap with vibrations is from one snapshot, so its difference from the gap at rest is noisy. A gap is at Γ. It passes over one filled level for every 20 anions, and up to as many empty ones that are spread over fewer than ten atoms. The optical permittivity is from r²SCAN in VASP.", "check_against_measurements": {"summary": "Barriers for holes were compared with 18 photoemission values from three groups, mostly of simple oxides on GaN. A change of insulator within one group's values was 0.63 eV off, against 1.03 eV for predicting no change, but among the metal oxides alone it was hardly better than predicting no change. Barriers for electrons failed the same check (1.6 eV off, no better than no change), and oxynitrides, the interface's own dipole and the other properties are unchecked.", "properties": {"barrier for holes": {"bar": "missed, with an error in a change of 0.63 eV, where 0.5 was allowed and predicting no change gives 1.03", "least_change_taken_as_resolved": "0.65 eV"}}, "failed": {"barrier for electrons": "an error in a change of 1.63 eV, against a bar of 0.50 and 1.60 for predicting no change"}}, "known_limit": "Against 12 measured cases on GaN and SiC, ten of this method's conduction edges were within about 0.8 eV, as often high as low. MgO's was about 3 eV too low, and that of an oxide of Al and Ti 1.5 eV too high. So a change in the barrier for electrons between insulators was no better than predicting none.", "caveats": ["By our own rule, a cell is partly crystallised if its cations' strongest Bragg peak is over half a perfect crystal's. Glassy ones have 0.15 to 0.4 of it, and some lie between.", "The hybrid's gaps of these glasses can miss those of real films by about 2 eV either way. Silica's is 9.9 eV against a measured 8.9 (Afanas'ev and Stesmans, 2000), and MgO's barriers on GaN are 2.3 eV for holes and 0.1 for electrons, against a measured 1.2 and 2.8 (Supardan and colleagues, 2019)."], "quench_ps": 13.8, "partly_crystallised": false, "density_g_cm3": 6.516, "optical_permittivity_zz": 4.919, "gap_ev": {"r2scan": 2.335, "hse06": 3.066, "dielectric_dependent_pbe0": 3.469, "dielectric_dependent_pbe0_with_vibrations": 3.296}, "cations": {"Hf": {"anions_around": 5.25, "median_bond_angstrom": 2.125}, "La": {"anions_around": 6.0, "median_bond_angstrom": 2.472}}, "largest_force_left_ev_angstrom": 0.031, "structure_from_learned_potential": {"lattice_angstrom": [[11.94, 0.0, 0.0], [0.0, 11.94, 0.0], [0.0, 0.0, 11.94]], "sites_fractional": [["O", 0.9163, 0.6761, 0.2683], ["La", 0.9045, 0.5117, 0.9544], ["O", 0.2771, 0.3016, 0.1437], ["La", 0.9563, 0.1091, 0.7957], ["La", 0.7042, 0.3533, 0.7713], ["O", 0.7263, 0.4344, 0.9406], ["N", 0.3083, 0.9335, 0.1906], ["La", 0.4617, 0.2767, 0.3959], ["N", 0.3586, 0.0006, 0.678], ["O", 0.8056, 0.7601, 0.5871], ["N", 0.4187, 0.7053, 0.5648], ["O", 0.0967, 0.9932, 0.8646], ["O", 0.2417, 0.792, 0.9806], ["La", 0.4212, 0.1059, 0.1325], ["Hf", 0.9356, 0.2233, 0.0585], ["La", 0.2364, 0.8874, 0.7823], ["O", 0.108, 0.8677, 0.3553], ["La", 0.4237, 0.3626, 0.9378], ["La", 0.4554, 0.0982, 0.8108], ["La", 0.6986, 0.0554, 0.0091], ["N", 0.5294, 0.4779, 0.0755], ["O", 0.3704, 0.9945, 0.9499], ["La", 0.9662, 0.8901, 0.5519], ["La", 0.7519, 0.7713, 0.3969], ["La", 0.235, 0.1128, 0.5817], ["N", 0.2435, 0.4503, 0.9376], ["O", 0.1227, 0.5167, 0.1374], ["O", 0.8228, 0.182, 0.9292], ["N", 0.5196, 0.7077, 0.8629], ["N", 0.0203, 0.5205, 0.7991], ["O", 0.5017, 0.4749, 0.5526], ["O", 0.8605, 0.9693, 0.6967], ["La", 0.4354, 0.8062, 0.0181], ["Hf", 0.4493, 0.5876, 0.4455], ["O", 0.6109, 0.9803, 0.73], ["La", 0.6779, 0.3387, 0.1154], ["O", 0.7952, 0.8996, 0.2512], ["O", 0.0366, 0.7046, 0.5449], ["La", 0.2204, 0.7425, 0.5239], ["La", 0.688, 0.0672, 0.3117], ["O", 0.2932, 0.2989, 0.4985], ["O", 0.5398, 0.4641, 0.8237], ["O", 0.3375, 0.2541, 0.787], ["O", 0.42, 0.6769, 0.1868], ["La", 0.0869, 0.7263, 0.2015], ["La", 0.1515, 0.6321, 0.9033], ["N", 0.6466, 0.6887, 0.0936], ["N", 0.0502, 0.2848, 0.9362], ["La", 0.9597, 0.015, 0.2706], ["La", 0.3243, 0.5121, 0.1973], ["La", 0.4925, 0.887, 0.5861], ["N", 0.5875, 0.6647, 0.3685], ["O", 0.7702, 0.6565, 0.8917], ["La", 0.9343, 0.4759, 0.272], ["O", 0.0201, 0.8889, 0.128], ["Hf", 0.1484, 0.3705, 0.0502], ["La", 0.725, 0.082, 0.5906], ["O", 0.8312, 0.2256, 0.6676], ["Hf", 0.1956, 0.4282, 0.4615], ["O", 0.6331, 0.24, 0.4819], ["La", 0.9378, 0.5628, 0.6257], ["Hf", 0.2397, 0.9741, 0.3357], ["O", 0.5598, 0.2067, 0.2347], ["N", 0.0717, 0.1557, 0.1558], ["La", 0.483, 0.8427, 0.2931], ["Hf", 0.62, 0.5892, 0.9467], ["La", 0.9611, 0.2474, 0.5057], ["Hf", 0.1733, 0.2213, 0.2744], ["La", 0.6865, 0.4362, 0.4686], ["La", 0.8274, 0.7783, 0.082], ["O", 0.8142, 0.127, 0.1531], ["O", 0.548, 0.1977, 0.978], ["N", 0.8926, 0.371, 0.1148], ["O", 0.5594, 0.971, 0.1509], ["La", 0.7355, 0.8167, 0.7739], ["O", 0.713, 0.4721, 0.2589], ["N", 0.6118, 0.9294, 0.4283], ["La", 0.1653, 0.9818, 0.0405], ["N", 0.2727, 0.5726, 0.4003], ["N", 0.1003, 0.3574, 0.3424], ["O", 0.2425, 0.6928, 0.7354], ["O", 0.0786, 0.1919, 0.6608], ["Hf", 0.5868, 0.5823, 0.2078], ["O", 0.4712, 0.4558, 0.3163], ["O", 0.8766, 0.4189, 0.4517], ["O", 0.1224, 0.104, 0.3927], ["O", 0.1417, 0.9277, 0.6118], ["La", 0.4265, 0.5965, 0.7257], ["O", 0.3462, 0.9039, 0.4371], ["O", 0.7518, 0.4774, 0.6489], ["La", 0.1466, 0.3559, 0.7698], ["O", 0.9899, 0.6756, 0.0274], ["O", 0.782, 0.9061, 0.939], ["N", 0.8639, 0.0697, 0.4466], ["O", 0.3265, 0.1381, 0.3145], ["O", 0.0884, 0.4301, 0.5847]]}, "structure_after_r2scan": {"lattice_angstrom": [[12.041, 0.18, 0.065], [0.18, 11.766, 0.16], [0.065, 0.16, 12.124]], "sites_fractional": [["O", 0.9197, 0.6806, 0.2525], ["La", 0.8902, 0.5275, 0.95], ["O", 0.2678, 0.3042, 0.1435], ["La", 0.955, 0.1049, 0.8002], ["La", 0.7081, 0.3594, 0.7777], ["O", 0.7213, 0.4347, 0.9517], ["N", 0.3122, 0.9405, 0.1819], ["La", 0.4636, 0.276, 0.4026], ["N", 0.3615, 0.0023, 0.6744], ["O", 0.8019, 0.7683, 0.5878], ["N", 0.4194, 0.7017, 0.5664], ["O", 0.0975, 0.9776, 0.8569], ["O", 0.2277, 0.7771, 0.9984], ["La", 0.4203, 0.1134, 0.135], ["Hf", 0.9439, 0.2242, 0.0591], ["La", 0.2432, 0.8806, 0.7805], ["O", 0.1156, 0.8643, 0.3412], ["La", 0.4156, 0.3666, 0.9424], ["La", 0.4531, 0.0944, 0.8092], ["La", 0.7018, 0.0645, 0.0196], ["N", 0.5224, 0.4794, 0.0817], ["O", 0.3565, 0.9891, 0.9389], ["La", 0.9653, 0.8904, 0.558], ["La", 0.7548, 0.773, 0.4003], ["La", 0.2308, 0.1, 0.5721], ["N", 0.2297, 0.4463, 0.9311], ["O", 0.1387, 0.5295, 0.1414], ["O", 0.8282, 0.1919, 0.9338], ["N", 0.4914, 0.7034, 0.8718], ["N", 0.0071, 0.5105, 0.8022], ["O", 0.5071, 0.4639, 0.5504], ["O", 0.863, 0.9677, 0.7022], ["La", 0.4147, 0.8036, 0.0273], ["Hf", 0.4545, 0.5841, 0.4491], ["O", 0.6088, 0.9779, 0.7198], ["La", 0.6683, 0.3376, 0.1178], ["O", 0.7938, 0.9066, 0.2462], ["O", 0.0345, 0.7021, 0.5422], ["La", 0.219, 0.7382, 0.518], ["La", 0.6923, 0.076, 0.3159], ["O", 0.2935, 0.2908, 0.5057], ["O", 0.5398, 0.4632, 0.8302], ["O", 0.3451, 0.2605, 0.7962], ["O", 0.4213, 0.6751, 0.2076], ["La", 0.0978, 0.7401, 0.1709], ["La", 0.1427, 0.6295, 0.8956], ["N", 0.6379, 0.692, 0.0934], ["N", 0.0761, 0.2396, 0.9446], ["La", 0.9652, 0.0101, 0.2734], ["La", 0.3232, 0.5095, 0.2094], ["La", 0.4936, 0.8841, 0.5791], ["N", 0.6, 0.6549, 0.3733], ["O", 0.7496, 0.6602, 0.8842], ["La", 0.9447, 0.4851, 0.2663], ["O", 0.0184, 0.9093, 0.115], ["Hf", 0.1376, 0.3733, 0.0523], ["La", 0.7265, 0.0842, 0.5906], ["O", 0.8289, 0.2247, 0.6668], ["Hf", 0.1961, 0.4226, 0.4693], ["O", 0.64, 0.2357, 0.4695], ["La", 0.9371, 0.5568, 0.6238], ["Hf", 0.2433, 0.9723, 0.3266], ["O", 0.5543, 0.2111, 0.2358], ["N", 0.0684, 0.1535, 0.1691], ["La", 0.4953, 0.8469, 0.2874], ["Hf", 0.6059, 0.5929, 0.9504], ["La", 0.9623, 0.2465, 0.5106], ["Hf", 0.1708, 0.2229, 0.2771], ["La", 0.6926, 0.4371, 0.4644], ["La", 0.8201, 0.7829, 0.089], ["O", 0.812, 0.1502, 0.1596], ["O", 0.5401, 0.1942, 0.978], ["N", 0.9542, 0.3852, 0.0962], ["O", 0.5625, 0.9806, 0.1518], ["La", 0.7369, 0.8262, 0.7749], ["O", 0.7209, 0.4666, 0.2464], ["N", 0.612, 0.9296, 0.4232], ["La", 0.1606, 0.0123, 0.027], ["N", 0.2807, 0.5619, 0.4113], ["N", 0.1059, 0.3627, 0.3469], ["O", 0.2362, 0.6855, 0.7322], ["O", 0.0763, 0.1821, 0.6611], ["Hf", 0.5857, 0.582, 0.2108], ["O", 0.4825, 0.4532, 0.3208], ["O", 0.8817, 0.4263, 0.449], ["O", 0.1225, 0.1001, 0.3933], ["O", 0.1471, 0.916, 0.6087], ["La", 0.4202, 0.5922, 0.7283], ["O", 0.3485, 0.9002, 0.4283], ["O", 0.7526, 0.4777, 0.6463], ["La", 0.1497, 0.3411, 0.7766], ["O", 0.9821, 0.6855, 0.0155], ["O", 0.7757, 0.9151, 0.9414], ["N", 0.8668, 0.0649, 0.4525], ["O", 0.3243, 0.1387, 0.3151], ["O", 0.0879, 0.4218, 0.5905]]}, "run_times": ["r²SCAN and HSE06 on the channel's crystal in our DFT code (8 atoms): 8 s on 16 vCPUs (Intel Xeon).", "melt, quench and vibrations of the glass with PET-MAD, 6 runs (96 atoms): 1,266 to 2,135 s each on 4 vCPUs (AMD EPYC).", "r²SCAN relaxation of the glass in our DFT code, 6 runs (96 atoms): 408 to 1,377 s each on 16 vCPUs (Intel Xeon).", "levels of the glass in our DFT code, once with HSE06 and twice with dielectric-dependent PBE0, 6 runs (96 atoms): 496 to 1,705 s each on 16 vCPUs (Intel Xeon).", "melt and quench of the insulator on the channel with PET-MAD, 10 runs (262 atoms): 794 to 2,759 s each on 16 vCPUs (AMD EPYC, Intel Xeon).", "r²SCAN relaxation of the stack in our DFT code, 10 runs (358 atoms): 247 to 1,007 s each on 16 vCPUs (Intel Xeon)."]}